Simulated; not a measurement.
{"formula": "Al4SiC4", "space_group": "P6_3mc", "property": "point defect", "of": {"defect": "interstitial C"}, "method": {"name": "r²SCAN supercell at one k-point, searched from several starting structures in PBEsol, corrected for its size, and set against HSE06's band edges", "program": "VASP 6.6.1, with our DFT code for the band edges and the permittivity, and pydefect 0.10.1 for the correction", "known_error": "This sort of defect wasn't checked systematically, but donors' levels deeper than 0.1 eV were 0.4 eV from measured ones on average, and anion vacancies' 0.6 eV; formation energies were 0.5 eV off for Schottky and Frenkel pairs, nearly all in halides, and a like calculation of neutral oxygen vacancies was 0.8 eV off."}, "notes": ["Charges from +4 to −2 were calculated, in a supercell of 126 atoms whose images lie 8.7 Å apart. There, at one mean-value k-point, away from Γ, VASP relaxed 28 defect structures with PBEsol, and then, with r²SCAN, the best at each charge that the defect held. A relaxation stops, often at its first step in the second functional, once it is predicted to gain under 4 meV more in the first or 8 meV in the second, and that gain is counted. One that runs out of steps may have up to 50 meV left. The size correction (after Kumagai and Oba) uses a static permittivity of 13.6 to 16.2 by axis.", "Aligned by the mean electrostatic potential, HSE06's valence-band top lies 0.50 eV below r²SCAN's, and its conduction-band bottom 0.03 eV below r²SCAN's, whose gap is 1.47 eV with the supercell's settings. Unless it is said below, a deep level stays put while those edges move, so its depth changes by that edge's shift.", "The remaining notes are on the crystal's structure and ground state.", "The gap in r²SCAN is typically 20 to 30% too narrow, by our tests."], "caution": "Some of these results are doubtful; see the notes after them.", "structure": {"cell": {"a": 3.276, "c": 21.689}, "sites": [["Al", "2a", 0, 0, 0], ["Al", "2b", "1/3", "2/3", 0.0849], ["Al", "2b", "1/3", "2/3", 0.3035], ["Al", "2b", "1/3", "2/3", 0.8956], ["Si", "2a", 0, 0, 0.1858], ["C", "2a", 0, 0, 0.1], ["C", "2a", 0, 0, 0.3488], ["C", "2b", "1/3", "2/3", 0.2132], ["C", "2b", "1/3", "2/3", 0.9836]], "relaxed_in": "r²SCAN", "starting_structure": "a measured one from the Crystallography Open Database"}, "values": {"host_band_gap_eV": 1.94, "stable_charges": [4, 1, 0, -2], "further_charges_may_be_stable": true, "transition_levels": [{"charges": "+4/+1", "above_valence_band_eV": 0.45, "below_conduction_band_eV": 1.49}, {"charges": "+1/0", "above_valence_band_eV": 1.11, "below_conduction_band_eV": 0.83}, {"charges": "0/-2", "above_valence_band_eV": 1.3, "below_conduction_band_eV": 0.64}], "formation_energy_with_fermi_level_at_valence_band_top_eV": {"+4": 1.22, "+3": 1.67, "+2": 2.15, "+1": 2.56, "0": 3.67, "-1": 5.04, "-2": 6.27}, "formation_energy_with_fermi_level_in_mid_gap_eV": 3.53, "growth_for_these_energies": {"favours_the_defect": "most", "chemical_potentials_from_elements_at_0_K_eV": {"C": 0.0}, "in_equilibrium_with": ["the phases into which the crystal would decompose, in its place", "elemental C"]}, "opposite_growth": {"chemical_potentials_from_elements_at_0_K_eV": {"C": -0.51}, "in_equilibrium_with": ["the phases into which the crystal would decompose, in its place", "elemental Al", "solid Al₄C₃ from the Materials Project"], "adds_to_formation_energy_eV": 0.51}, "unpaired_electrons": {"+4": 0, "+1": 1, "0": null, "-2": 0}, "capture_of_a_carrier": {"charge_before": 0, "captures": "hole", "zero_phonon_line_eV": 1.11, "relaxation_energy_eV": 0.5, "mean_phonon_energy_meV": 80, "huang_rhys_factor": 6.2, "classical_barrier_to_nonradiative_capture_eV": 0.18, "emission_peak_if_radiative_eV": 0.61, "emission_width_at_300_K_eV": 0.49}}, "ground_state": {"method": "r²SCAN", "program": "our DFT code", "energy_above_hull_meV_per_atom": 51, "magnetic_order": "none"}, "notes_on_the_results": {"notes": ["The level (+4/+1) takes more than one electron at once, but there the charge +3 lies 0.00 eV higher and +2 lies 0.03 eV higher, so near that a negative U isn't shown. The level (0/−2) takes more than one electron at once, but there the charge −1 lies 0.07 eV higher, so near that a negative U isn't shown.", "At a charge of +1, with one unpaired electron and 53% of the atoms' spin on one C, it has 1 C at 1.32 Å. At a charge of +4, it has 3 C at 1.51 to 1.54 Å. At a charge of 0, with two unpaired electrons and 64% of the atoms' spin on two C, it has 1 C at 1.38 Å. At a charge of −2, it has 1 C at 1.56 Å, and one C atom has moved 0.7 Å away from it.", "These energies put the crystal 51 meV per atom above its competing phases of other formulas, so it is taken as level with them, which narrows the chemical potentials' range or fixes them.", "At a charge of 0 the defect can capture a hole from the valence-band top, which frees 1.11 eV. The atoms then move, by 1.3 amu^½ Å in mass-weighted distance, and give 0.50 eV to phonons, so the emission peaks at 0.61 eV. Of that relaxation, 0.04 eV is the correction for the cell's size, mostly for the ions' polarisation beyond it. The motion and its forces are only those within the cell. By the forces that set off that motion, the phonons' mean energy is 80 meV, and so the Huang–Rhys factor is 6.2. That makes the band 0.47 eV wide at half its height in the cold, and 0.49 eV at 300 K. The two states' parabolas cross 0.18 eV up, which is the classical barrier to capture without light. Any error in HSE06's gap passes into these energies. Stiff modes rule the phonons' mean energy, so the Huang–Rhys factor is a lower bound. In our tests in GaN, this method's emission peaks were 0.15 to 0.9 eV too low.", "The spin isn't settled, since with no unpaired electrons the charge of 0 lies only about 0.12 eV higher than with two.", "No growth is in equilibrium with so unstable a crystal. Its own atoms' chemical potentials are on average 0.05 eV higher than those that are used, and one element's may be many times that, which would shift the formation energies, but not the levels.", "The level (+4/+1) lies inside r²SCAN's own valence band, and would leave the gap if it moved with that edge to HSE06's. Each charge's spin was chosen at a k-point that splits degenerate levels, and in PBEsol unless another came close there, so a higher one may be the true one. Only its likeliest places were calculated, so a lower one may have been missed. Only the nearest neighbours are listed, so longer bonds may be left out.", "The remaining notes are on the crystal's structure and ground state.", "Learned potentials relaxed some other structures of this formula and put them higher, and DFT didn't calculate them, so one may still be lower."]}, "run_times": {"this_property": ["Our DFT code, r²SCAN single point (18 atoms, 98 k-points): 9 s on 4 vCPUs (Intel Xeon).", "Our DFT code, HSE06 single point (18 atoms, 128 k-points): 42 s on 16 vCPUs (AMD EPYC).", "Our DFT code, r²SCAN single point with band energies (18 atoms, 162 k-points, bands at 4 k-points): 12 s on 4 vCPUs (AMD EPYC).", "Our DFT code, r²SCAN DFPT Γ-point phonons, permittivity and Born charges with their ground state (18 atoms, 128 k-points, further k-points of its own for the field's response): 30 s on 16 vCPUs (AMD EPYC).", "pydefect, finite-size charge corrections, 29 runs: 2 to 4 s each on 4 vCPUs (AMD EPYC), summing to 85 s.", "Its runs, timed or not, include those on the perfect crystal, and any on an element, but not those behind its hull of competing phases."]}}